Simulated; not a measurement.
{"formula": "Bi(BF4)3", "space_group": "P6_3/m", "property": "point defect", "of": {"defect": "O on F's site", "site": ["F", "12i", 0.2018, 0.7456, 0.5515]}, "method": {"name": "r²SCAN supercell at one k-point, searched from several starting structures in PBEsol, corrected for its size, and set against HSE06's band edges", "program": "VASP 6.6.1, with our DFT code for the band edges and the permittivity, and pydefect 0.10.1 for the correction", "known_error": "Twenty-four acceptors' levels were 0.26 eV from measured ones on average, and mostly too deep; formation energies were 0.5 eV off for Schottky and Frenkel pairs, nearly all in halides, and a like calculation of neutral oxygen vacancies was 0.8 eV off."}, "notes": ["The band edges are HSE06's, by our DFT code, 8.0 eV apart. Aligned by the mean electrostatic potential, HSE06's valence-band top lies 0.99 eV below r²SCAN's, and its conduction-band bottom 0.28 eV above r²SCAN's, whose gap is 6.68 eV with the supercell's settings. These values leave out spin–orbit coupling, which narrows the ground state's gap by 1.62 eV. Unless it is said below, a deep level stays put while those edges move, so its depth changes by that edge's shift.", "The remaining notes are on the crystal's structure and ground state.", "Without spin–orbit coupling, the gap in r²SCAN of a compound of Pb, Bi or Po can be far wider than the real one, as it is in PbTe and Bi₂Te₃.", "With spin–orbit coupling a gap in r²SCAN is usually too narrow, so it needn't be nearer the real one than the gap without."], "caution": "Some of these results are doubtful; see the notes after them.", "values": {"stable_charges": null, "transition_levels": null, "formation_energy_with_fermi_level_at_valence_band_top_eV": null, "formation_energy_with_fermi_level_in_mid_gap_eV": null}, "structure": {"cell": {"a": 8.947, "c": 5.754}, "sites": [["Bi", "2c", "1/3", "2/3", 0.25], ["B", "6h", 0.3836, 0.0923, 0.25], ["F", "6h", 0.0245, 0.4738, 0.25], ["F", "6h", 0.2123, 0.0115, 0.25], ["F", "12i", 0.2018, 0.7456, 0.5515]], "relaxed_in": "r²SCAN", "starting_structure": "a guess, made by putting other elements into another crystal's structure, and relaxing or resizing it with learned potentials"}, "ground_state": {"method": "r²SCAN", "program": "our DFT code", "energy_above_hull_meV_per_atom": 0, "magnetic_order": "none"}, "notes_on_the_results": {"notes": ["Charges from +3 to −1 were calculated, in a supercell of 96 atoms whose images lie 10.6 Å apart. There, at one mean-value k-point, away from Γ, VASP relaxed 20 defect structures with PBEsol, and then, with r²SCAN, the best at each charge that the defect held. A relaxation stops, often at its first step in the second functional, once it is predicted to gain under 4 meV more in the first or 8 meV in the second, and that gain is counted. One that runs out of steps may have up to 50 meV left. The size correction (after Kumagai and Oba) uses a static permittivity of 7.1 to 12.9 by axis. Of three sites it is on the one that is lowest at a charge of −1, by 0.03 and 0.52 eV in PBEsol. Its other charges were started only there, and on another site its levels may differ.", "The defect's levels aren't settled, since at a charge of +3, +2 and 0 a run didn't finish or didn't settle.", "The study goes on without counting those runs of the defect, so none of the numbers below is settled. That leaves no calculated state at a charge of +3 and +2, though one there may be stable. It may lie far lower, so any formation energy below may be far too high, and any charge beyond those that were calculated is a guess. As the Fermi level rises through the gap, the defect's charge goes from +1 to 0, then −1. (+1/0) lies 1.80 eV above the valence-band top and 6.16 eV below the conduction-band bottom. (0/−1) lies 3.14 eV above the valence-band top and 4.82 eV below the conduction-band bottom. A missing state could only deepen the acceptor level.", "At a charge of −1, it has 1 B at 1.37 Å and 1 Bi at 2.04 Å, where F had 1 B at 1.43 Å. At a charge of 0, with one unpaired electron and 83% of the atoms' spin on one O, it has 1 B at 1.46 Å, where F had 1 B at 1.43 Å. At a charge of +1, with two unpaired electrons and 80% of the atoms' spin on one O, it has 1 B at 1.59 Å, where F had 1 B at 1.43 Å, and lies 2.5 Å off the site, and one F atom has moved 2.4 Å towards the defect's site.", "Formation energy, not settled: 1.15 eV with the Fermi level in mid-gap (0.19 eV at the valence-band top and −2.82 eV at the conduction-band bottom), under the conditions of growth that favour the defect most, with chemical potentials, counted from the elements at 0 K, of −1.10 eV for O and −2.49 eV for F, in equilibrium with O₂ gas at 1000 K and 1 bar, solid BiF₃ from the Materials Project and solid B₂O₃ from the Materials Project. Where the energy is below zero, the defect would form until it had moved the Fermi level.", "At a charge of 0 the defect can capture an electron from the conduction-band bottom, which frees 4.82 eV. Its luminescence isn't settled, since its levels aren't, so these numbers are only for information. The atoms then move, by 5.8 amu^½ Å in mass-weighted distance, and give 2.40 eV to phonons, so the emission peaks at 2.42 eV. Of that relaxation, 0.70 eV is the correction for the cell's size, mostly for the ions' polarisation beyond it. The motion and its forces are only those within the cell. By the forces that set off that motion, the phonons' mean energy is 73 meV, and so the Huang–Rhys factor is 33. That makes the band 0.98 eV wide at half its height in the cold, and 1.04 eV at 300 K. The two states' parabolas cross 0.61 eV up, which is the classical barrier to capture without light. Any error in HSE06's gap passes into these energies.", "At a charge of +3 and 0 at least one starting structure didn't settle, or rearranged the whole cell, and is left out.", "Each charge's spin was chosen at a k-point that splits degenerate levels, and in PBEsol unless another came close there, so a higher one may be the true one. At a charge of +1 it has moved so far that it is really an interstitial beside a vacancy. Only the nearest neighbours are listed, so longer bonds may be left out."]}, "run_times": {"this_property": ["Our DFT code, HSE06 single point with band energies (32 atoms, 36 k-points, bands at 1 k-point): 1.9 min on 16 vCPUs (AMD EPYC).", "Our DFT code, r²SCAN single point with band energies (32 atoms, 80 k-points, bands at 4 k-points): 8 s on 16 vCPUs (AMD EPYC).", "Our DFT code, r²SCAN DFPT Γ-point phonons, permittivity and Born charges with their ground state (32 atoms, 36 k-points, further k-points of its own for the field's response): 67 s on 16 vCPUs (AMD EPYC).", "pydefect, finite-size charge corrections, 23 runs: 2 to 3 s each on 4 vCPUs, summing to 52 s.", "Its runs, timed or not, include those on the perfect crystal, and any on an element, but not those behind its hull of competing phases."]}}